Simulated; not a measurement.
{"material": "amorphous Ti₀.₆Si₀.₄O₂ on SiGe", "family": "amorphous insulators on silicon, germanium and other cubic channels", "design": {"channel": "SiGe", "host": "Ti", "guest": "Si", "share": 0.4, "nitrogen": 0}, "what": "one cell of amorphous Ti₀.₆Si₀.₄O₂", "formula": "Ti21O70Si14", "method": "Quenched from the melt with the learned potential PET-MAD, which also gave the vibrations, and relaxed with its cell in r²SCAN (our DFT code). The gap with vibrations is from one snapshot, so its difference from the gap at rest is noisy. A gap is at Γ. It passes over one filled level for every 20 anions, and up to as many empty ones that are spread over fewer than ten atoms. The optical permittivity is from r²SCAN in VASP.", "check_against_measurements": {"summary": "This method failed its check, against internal photoemission from one group on 12 channels and photoemission from seven groups on silicon. Between channels, a change in the insulator's conduction edge over the channel's valence edge was 0.68 eV off (root mean square), where 0.5 was allowed and predicting no change gives 0.70. A change of insulator was 0.69 eV off for electrons, against 0.64, and 0.87 for holes, against 0.92. Without silica, both were about twice as far off as predicting no change. Against internal photoemission, the conduction edges of insulators other than silica lay 0.5 eV too low on silicon, on average, and 0.5 eV too high on germanium. Barriers for holes were 0.7 eV too high on average, and Al₂O₃'s and HfO₂'s on silicon 0.9 to 2.3 eV too high. Nine of the alloy channels weren't compared, SiGe among them. The channel's gap, which the barrier for electrons subtracts, is unchecked, as are the density, the permittivity and the bonds.", "properties": {}}, "caveats": ["By our own rule, a cell is partly crystallised if its cations' strongest Bragg peak is over half a perfect crystal's. Glassy ones have 0.15 to 0.4 of it, and some lie between.", "The hybrid's gaps of these glasses can miss those of real films by about 2 eV either way. Silica's is 9.9 eV against a measured 8.9 (Afanas'ev and Stesmans, 2000)."], "quench_ps": 14.1, "partly_crystallised": false, "density_g_cm3": 2.758, "optical_permittivity_zz": 3.28, "gap_ev": {"r2scan": 3.515, "hse06": 4.74, "dielectric_dependent_pbe0": 6.063, "dielectric_dependent_pbe0_with_vibrations": 5.854}, "cations": {"Si": {"anions_around": 4.0, "median_bond_angstrom": 1.619}, "Ti": {"anions_around": 5.238, "median_bond_angstrom": 1.877}}, "largest_force_left_ev_angstrom": 0.049, "structure_from_learned_potential": {"lattice_angstrom": [[11.477, 0.0, 0.0], [0.0, 11.477, 0.0], [0.0, 0.0, 11.477]], "sites_fractional": [["O", 0.5189, 0.1211, 0.7808], ["Si", 0.1261, 0.178, 0.8295], ["Ti", 0.0734, 0.6518, 0.7422], ["O", 0.7675, 0.7134, 0.2879], ["Si", 0.5562, 0.1951, 0.6669], ["O", 0.6134, 0.0326, 0.1405], ["O", 0.4685, 0.883, 0.8702], ["Si", 0.8697, 0.1717, 0.3284], ["O", 0.8112, 0.4037, 0.8222], ["O", 0.411, 0.0657, 0.2207], ["Ti", 0.1691, 0.3508, 0.0658], ["O", 0.5785, 0.4916, 0.9316], ["O", 0.4692, 0.8098, 0.5129], ["Ti", 0.4114, 0.0264, 0.8422], ["O", 0.4383, 0.5037, 0.1524], ["O", 0.8313, 0.3443, 0.5983], ["O", 0.9025, 0.2391, 0.9758], ["O", 0.2181, 0.4775, 0.9662], ["O", 0.0399, 0.7373, 0.61], ["Ti", 0.2554, 0.6267, 0.9585], ["O", 0.0042, 0.1551, 0.3629], ["O", 0.3729, 0.9773, 0.6739], ["Ti", 0.1702, 0.6568, 0.2104], ["O", 0.8044, 0.0403, 0.949], ["O", 0.5302, 0.6403, 0.3459], ["O", 0.4162, 0.3454, 0.3522], ["O", 0.018, 0.0889, 0.8535], ["Ti", 0.6739, 0.5851, 0.3172], ["O", 0.5413, 0.2855, 0.0883], ["O", 0.6242, 0.4274, 0.2721], ["O", 0.1828, 0.8071, 0.2545], ["Ti", 0.4566, 0.6858, 0.1903], ["Ti", 0.8576, 0.3864, 0.9731], ["Ti", 0.8734, 0.4093, 0.4613], ["O", 0.0998, 0.6697, 0.0497], ["O", 0.7798, 0.8661, 0.1219], ["O", 0.3133, 0.3024, 0.1306], ["O", 0.1525, 0.9234, 0.6433], ["Ti", 0.6867, 0.7515, 0.0618], ["O", 0.6425, 0.295, 0.7088], ["Ti", 0.9001, 0.747, 0.2139], ["O", 0.8398, 0.1221, 0.2], ["O", 0.9633, 0.6419, 0.8591], ["O", 0.5469, 0.8134, 0.1239], ["O", 0.0956, 0.2641, 0.7229], ["O", 0.3127, 0.6886, 0.105], ["Ti", 0.763, 0.0244, 0.1032], ["Si", 0.5582, 0.3538, 0.3732], ["O", 0.1145, 0.5079, 0.6948], ["O", 0.8651, 0.6712, 0.065], ["Ti", 0.3293, 0.1969, 0.475], ["Si", 0.887, 0.1321, 0.8835], ["O", 0.182, 0.4741, 0.1916], ["O", 0.8402, 0.3085, 0.3445], ["Ti", 0.4243, 0.1828, 0.1087], ["Ti", 0.5908, 0.4399, 0.0829], ["O", 0.5681, 0.4198, 0.4972], ["Si", 0.503, 0.5607, 0.8328], ["O", 0.2349, 0.0844, 0.7931], ["O", 0.0895, 0.2516, 0.1697], ["Ti", 0.5023, 0.9445, 0.5638], ["Ti", 0.1272, 0.378, 0.6112], ["O", 0.5597, 0.673, 0.7647], ["O", 0.3912, 0.5789, 0.5357], ["O", 0.7469, 0.4123, 0.0766], ["Ti", 0.5079, 0.9464, 0.2431], ["Si", 0.1243, 0.8273, 0.5423], ["O", 0.7825, 0.5325, 0.425], ["O", 0.447, 0.2526, 0.6], ["Si", 0.2405, 0.0285, 0.6584], ["O", 0.6245, 0.6128, 0.138], ["O", 0.1917, 0.7013, 0.826], ["Ti", 0.3295, 0.4433, 0.2454], ["Si", 0.6515, 0.1023, 0.4337], ["O", 0.3899, 0.1013, 0.9796], ["Si", 0.9789, 0.6164, 0.9966], ["Si", 0.7817, 0.3078, 0.7231], ["Si", 0.0961, 0.9113, 0.2938], ["O", 0.7902, 0.0984, 0.4211], ["O", 0.6703, 0.7927, 0.9116], ["O", 0.4172, 0.8157, 0.2887], ["O", 0.6014, 0.2188, 0.3744], ["Si", 0.1189, 0.1689, 0.2801], ["O", 0.3067, 0.603, 0.311], ["O", 0.016, 0.6516, 0.2627], ["Ti", 0.4301, 0.4349, 0.5861], ["O", 0.4012, 0.6226, 0.9048], ["O", 0.2169, 0.1333, 0.5707], ["O", 0.4603, 0.4674, 0.7358], ["O", 0.0734, 0.9004, 0.4335], ["Si", 0.5747, 0.8088, 0.8046], ["O", 0.227, 0.2212, 0.3531], ["O", 0.5959, 0.888, 0.6891], ["O", 0.2762, 0.3706, 0.5556], ["O", 0.1642, 0.2488, 0.9425], ["O", 0.0304, 0.4093, 0.4892], ["O", 0.2402, 0.7602, 0.4972], ["O", 0.4064, 0.0646, 0.4707], ["Ti", 0.3737, 0.6993, 0.4392], ["O", 0.8285, 0.1807, 0.7647], ["O", 0.6173, 0.1004, 0.5744], ["O", 0.5931, 0.9802, 0.3881], ["O", 0.9704, 0.8884, 0.2342], ["O", 0.984, 0.4744, 0.0168], ["O", 0.1496, 0.0332, 0.2485]]}, "structure_after_r2scan": {"lattice_angstrom": [[11.749, 0.291, -0.203], [0.291, 11.241, 0.229], [-0.203, 0.229, 11.497]], "sites_fractional": [["O", 0.5182, 0.1059, 0.7784], ["Si", 0.1293, 0.1645, 0.8447], ["Ti", 0.0769, 0.651, 0.7265], ["O", 0.7661, 0.6908, 0.2393], ["Si", 0.5617, 0.1825, 0.6681], ["O", 0.5865, 0.0535, 0.133], ["O", 0.4647, 0.8707, 0.8788], ["Si", 0.8617, 0.1703, 0.339], ["O", 0.7916, 0.4061, 0.8345], ["O", 0.4026, 0.0685, 0.2296], ["Ti", 0.1849, 0.344, 0.0643], ["O", 0.5768, 0.4726, 0.9317], ["O", 0.4741, 0.8054, 0.5149], ["Ti", 0.4104, 0.0197, 0.8447], ["O", 0.439, 0.5017, 0.1479], ["O", 0.8258, 0.3591, 0.6151], ["O", 0.9136, 0.2495, 0.9872], ["O", 0.2127, 0.4728, 0.9569], ["O", 0.0495, 0.7376, 0.5885], ["Ti", 0.2542, 0.6223, 0.9455], ["O", 0.9984, 0.1577, 0.3522], ["O", 0.3683, 0.9655, 0.6788], ["Ti", 0.1759, 0.6616, 0.1926], ["O", 0.8076, 0.0544, 0.968], ["O", 0.5373, 0.6445, 0.3415], ["O", 0.4181, 0.3439, 0.363], ["O", 0.0248, 0.0821, 0.8812], ["Ti", 0.6738, 0.5787, 0.3118], ["O", 0.5474, 0.2851, 0.0933], ["O", 0.6201, 0.4236, 0.2791], ["O", 0.1808, 0.8128, 0.2386], ["Ti", 0.4477, 0.6831, 0.1849], ["Ti", 0.8541, 0.399, 0.982], ["Ti", 0.8708, 0.4103, 0.4758], ["O", 0.1074, 0.6758, 0.0305], ["O", 0.7574, 0.8859, 0.1425], ["O", 0.3251, 0.2989, 0.1352], ["O", 0.1498, 0.9293, 0.6288], ["Ti", 0.6742, 0.7594, 0.0856], ["O", 0.6471, 0.2773, 0.7126], ["Ti", 0.9047, 0.7538, 0.1976], ["O", 0.8133, 0.1352, 0.2116], ["O", 0.9692, 0.6616, 0.8381], ["O", 0.5367, 0.8244, 0.1321], ["O", 0.0962, 0.2546, 0.7351], ["O", 0.3132, 0.6941, 0.0891], ["Ti", 0.7418, 0.0426, 0.1101], ["Si", 0.5592, 0.3487, 0.3816], ["O", 0.1148, 0.4983, 0.6922], ["O", 0.8842, 0.7141, 0.0437], ["Ti", 0.3277, 0.2005, 0.4771], ["Si", 0.8971, 0.1373, 0.9042], ["O", 0.1941, 0.4811, 0.1829], ["O", 0.8286, 0.307, 0.3688], ["Ti", 0.4468, 0.1674, 0.1072], ["Ti", 0.5932, 0.4363, 0.0865], ["O", 0.5715, 0.414, 0.5028], ["Si", 0.5021, 0.5493, 0.8318], ["O", 0.2318, 0.0655, 0.8006], ["O", 0.0901, 0.271, 0.1691], ["Ti", 0.4971, 0.9393, 0.5747], ["Ti", 0.1325, 0.3642, 0.6164], ["O", 0.5628, 0.6643, 0.7775], ["O", 0.3905, 0.5753, 0.5201], ["O", 0.7503, 0.4215, 0.0899], ["Ti", 0.5011, 0.9453, 0.2526], ["Si", 0.1283, 0.8339, 0.5279], ["O", 0.7826, 0.5425, 0.4267], ["O", 0.4537, 0.2467, 0.5969], ["Si", 0.2388, 0.0248, 0.6619], ["O", 0.603, 0.6147, 0.1294], ["O", 0.1948, 0.6985, 0.8073], ["Ti", 0.3376, 0.4402, 0.2398], ["Si", 0.658, 0.0887, 0.44], ["O", 0.3966, 0.1004, 0.977], ["Si", 0.983, 0.6381, 0.9776], ["Si", 0.7783, 0.3089, 0.7354], ["Si", 0.0919, 0.9174, 0.2764], ["O", 0.7951, 0.0854, 0.432], ["O", 0.6674, 0.7876, 0.9286], ["O", 0.4089, 0.8209, 0.2888], ["O", 0.6045, 0.2108, 0.3788], ["Si", 0.1129, 0.1764, 0.2776], ["O", 0.3188, 0.6119, 0.2958], ["O", 0.0236, 0.6564, 0.2435], ["Ti", 0.431, 0.4302, 0.5816], ["O", 0.3963, 0.6066, 0.8968], ["O", 0.2242, 0.1441, 0.5816], ["O", 0.4636, 0.4626, 0.7301], ["O", 0.0708, 0.9058, 0.4155], ["Si", 0.5747, 0.7997, 0.8183], ["O", 0.2188, 0.2188, 0.3578], ["O", 0.5923, 0.8809, 0.7018], ["O", 0.2772, 0.3687, 0.5568], ["O", 0.1794, 0.2322, 0.9526], ["O", 0.0259, 0.3943, 0.4985], ["O", 0.2471, 0.7725, 0.4873], ["O", 0.4065, 0.0607, 0.4775], ["Ti", 0.3776, 0.7097, 0.4305], ["O", 0.8442, 0.1842, 0.7779], ["O", 0.6206, 0.0846, 0.5783], ["O", 0.5994, 0.9732, 0.3867], ["O", 0.968, 0.8984, 0.2152], ["O", 0.9713, 0.4964, 0.0062], ["O", 0.1426, 0.0422, 0.2356]]}, "run_times": ["r²SCAN and HSE06 on the channel's crystal in our DFT code (8 atoms): 40 s on 16 vCPUs (AMD EPYC).", "melt, quench and vibrations of the glass with PET-MAD, 6 runs (105 atoms): 3,016 to 3,149 s each on 4 vCPUs (AMD EPYC).", "r²SCAN relaxation of the glass in our DFT code, 6 runs (105 atoms): 225 to 812 s each on 16 vCPUs (AMD EPYC, Intel Xeon).", "levels of the glass in our DFT code, once with HSE06 and twice with dielectric-dependent PBE0, 6 runs (105 atoms): 251 to 456 s each on 16 vCPUs (AMD EPYC, Intel Xeon).", "melt and quench of the insulator on the channel with PET-MAD, 10 runs (230 atoms): 856 to 1,502 s each on 16 vCPUs (AMD EPYC).", "r²SCAN relaxation of the stack in our DFT code, 10 runs (230 atoms): 197 to 857 s each on 16 vCPUs (AMD EPYC, Intel Xeon)."]}